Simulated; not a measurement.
{"formula": "Fe2RhPt4Cu", "space_group": "P4mm", "property": "orbital make-up of the electronic states", "method": {"name": "r²SCAN, with Löwdin's projections of the states", "program": "our DFT code", "known_error": "In our tests on 61 crystals, our DFT code and VASP agreed within 0.05 eV on a centre and 1 point on a share nine times in ten, but another choice of orbitals often changes a share by 10 to 60% of itself, and typically moves a centre by 0.1 eV, or by 0.3 for an early metal's d and 0.7 for a metal's p."}, "notes": ["Our DFT code projects the states on free atoms' orbitals, made orthogonal by Löwdin's method, and our own script averages over energy, so counts and shares are approximate.", "A shell's centre is the mean energy of the middle 80% of its filled states, over all its element's atoms, and its marks are the means around their 10% and 90% points. Its count includes its share of the bonds, so a formally empty shell has one too.", "Energies are from the Fermi level, and states are counted down to −12 eV. A shell may have gaps between its marks, so its centre is a mean and needn't be a level. Weight in a distant band can pull a mark far out, and the centre too.", "Densities of states are of both spins, and are converged to about 5%, except beside narrow peaks and in dips. Those at the Fermi level are averaged over about 0.1 eV, so beside a steep edge they take in its tail.", "The rest of the states lies in shells that aren't named, such as most elements' outer s, or in no orbital, as between the atoms. Most metals' empty p shells aren't projected on, so their neighbours' counts and shares take in part of that weight.", "These states are calculated without spin–orbit coupling, which would split Pt 5d.", "The remaining notes are on the crystal's structure and ground state.", "r²SCAN puts the magnetic metals Cr, Fe and Co too low in energy beside many of their compounds, so one that has been made can seem unstable, most of all where that element is among its competing phases.", "The magnetic orders were compared without spin–orbit coupling, which is strong on Rh, and can change which is lowest.", "r²SCAN can give a metal moments that are too large, or that the real one lacks, and can choose the wrong order."], "structure": {"cell": {"a": 2.734, "c": 14.985}, "sites": [["Fe", "1a", 0, 0, 0], ["Fe", "1a", 0, 0, 0.249], ["Rh", "1a", 0, 0, 0.5067], ["Pt", "1b", 0.5, 0.5, 0.1246], ["Pt", "1b", 0.5, 0.5, 0.3722], ["Pt", "1b", 0.5, 0.5, 0.6357], ["Pt", "1b", 0.5, 0.5, 0.8788], ["Cu", "1a", 0, 0, 0.7563]], "relaxed_in": "r²SCAN", "starting_structure": "a calculated one, made by putting other elements into a structure from the Materials Project or the Crystallography Open Database and relaxing it with the learned potential PET-OMat"}, "values": {"filled_shells": {"Fe 3d": {"electrons_per_atom": 6.5, "centre_eV": -3.35, "lower_mark_eV": -5.6, "upper_mark_eV": -0.7}, "Rh 4d": {"electrons_per_atom": 8.2, "centre_eV": -2.79, "lower_mark_eV": -5.6, "upper_mark_eV": -0.5}, "Pt 5d": {"electrons_per_atom": 9.0, "centre_eV": -3.61, "lower_mark_eV": -5.9, "upper_mark_eV": -1.1}, "Cu 3d": {"electrons_per_atom": 9.7, "centre_eV": -2.44, "lower_mark_eV": -4.3, "upper_mark_eV": -1.1}}, "states_at_the_fermi_level_per_eV_per_atom": 0.57, "mean_states_per_eV_per_atom_in_ranges_from_the_fermi_level": {"−1.5 to 0 eV": 1.13, "−0.3 to 0 eV": 0.77, "0 to 0.3 eV": 0.58, "0 to 1.5 eV": 0.68}, "shares_at_the_fermi_level_percent": {"Fe 3d": 31, "Pt 5d": 30, "Rh 4d": 19, "Cu 3d": 4, "the rest": 16}, "states_at_the_fermi_level_per_eV_per_atom_of_its_element": {"Fe 3d": 0.7, "Rh 4d": 0.85, "Pt 5d": 0.34, "Cu 3d": 0.19}}, "ground_state": {"method": "r²SCAN", "program": "our DFT code", "energy_above_hull_meV_per_atom": 67, "magnetic_order": "ferromagnetic"}, "notes_on_the_results": {"notes": ["Within 1.5 eV of the Fermi level the density of states, per eV and atom and averaged over about 0.1 eV, is highest (1.44) at −1.35 eV. Within 1.5 eV of the Fermi level it is lowest (0.52) at +0.80 eV."]}, "run_times": {"this_property": ["Our DFT code, r²SCAN single point with density of states, 2 runs (8 atoms, 2,880-point k-mesh for the density of states, spin-polarised): 62 s (507 k-points) and 1.9 min (1,600 k-points) on 16 vCPUs (AMD EPYC)."]}}